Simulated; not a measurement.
{"formula": "Cs2KRhOF5", "space_group": "I4mm", "property": "relaxed structure and formation energy", "method": {"name": "r²SCAN", "program": "dft", "known_error": "On oxides and halides in our tests, it missed measured formation enthalpies by 0.07 eV per atom and volumes by 1% on average. Its competing phases and elements may have used any of our builds. Put on one zero, their energies agreed within 0.13 meV per atom in nine of ten, but about one magnetic run in fifty ended in another state."}, "notes": ["A learned potential took the relaxation's first steps, and DFT finished it. No distortion of lower symmetry was looked for, except any that an order of spins or orbitals brings, so the crystal may be unstable against one.", "The hull is built from a list of measured and predicted phases of these elements, in the same method. Most of those were relaxed by a learned potential and then loosely by DFT, which in a few left the potential's cell as it was.", "In our tests the cohesive energies of 22 transition metals missed by 0.4 eV per atom on average, and a compound carries its elements' errors in proportion.", "A label such as F1 counts that element's sites, in the structure's order.", "Our list of phases has no other structure of this formula, so none was compared.", "The calculation leaves out spin–orbit coupling, which is strong on Rh, and can change or remove the moments, and with them the order and any gap.", "r²SCAN can choose the wrong magnetic order, or give one to a crystal that really has none."], "caution": "Some of these results are doubtful; see the notes after them.", "values": {"formation_energy_eV_per_atom": -2.397, "energy_above_hull_meV_per_atom": 51, "cohesive_energy_eV_per_atom": 3.89, "band_gap_eV": 0.43, "density_g_per_cm3": 4.62, "volume_Å3_per_atom": 18.64, "magnetic_order": "ferromagnetic", "kind_of_order_is_decided_in_this_method": false, "net_moment_μB_per_formula_unit": 1.0, "dimensions_of_bonding": 3, "is_polar": true, "nearest_neighbours_Å": {"Rh–O": 1.83, "Rh–F": 1.98, "K–F": 2.56, "Cs–F": 3.22}, "neighbours": {"Cs": "10 F at 3.22 Å and 2 O at 3.23 Å [CsF₁₀O₂ cuboctahedron]", "K": "5 F at 2.56 Å and 1 O at 2.62 Å [KF₅O octahedron]", "Rh": "1 O at 1.83 Å and 5 F (4 at 1.98 and 1 at 2.06 Å) [RhOF₅ octahedron]", "O": "1 Rh at 1.83 Å, 1 K at 2.62 Å and 4 Cs at 3.23 Å", "F1": "1 Rh at 2.06 Å, 1 K at 2.56 Å and 4 Cs at 3.22 Å", "F2": "1 Rh at 1.98 Å, 1 K at 2.56 Å and 4 Cs at 3.22 Å"}, "shortest_distances_of_other_pairs_Å": {"Cs–Rh": 3.89, "Cs–K": 3.91}, "lowest_mixture_of_other_formulas": [{"formula": "Cs2KRhF6", "space_group": "Fm-3m", "share_of_atoms": 0.667, "formation_energy_eV_per_atom": -2.662, "structure_is_from": "the Materials Project"}, {"formula": "CsF", "space_group": "Fm-3m", "share_of_atoms": 0.133, "formation_energy_eV_per_atom": -2.856, "structure_is_from": "the Materials Project"}, {"formula": "RhO2", "space_group": "P4_2/mnm", "share_of_atoms": 0.1, "formation_energy_eV_per_atom": -0.956, "structure_is_from": "the Materials Project"}, {"formula": "KF", "space_group": "Fm-3m", "share_of_atoms": 0.067, "formation_energy_eV_per_atom": -2.929, "structure_is_from": "the Materials Project"}, {"formula": "O2", "space_group": "C2/m", "share_of_atoms": 0.033, "formation_energy_eV_per_atom": -0.028, "structure_is_from": "the Materials Project"}], "energy_above_that_mixture_meV_per_atom": 51}, "structure": {"cell": {"a": 6.412, "c": 9.067}, "sites": [["Cs", "4b", 0, 0.5, 0], ["K", "2a", 0, 0, 0.2475], ["Rh", "2a", 0, 0, 0.7569], ["O", "2a", 0, 0, 0.9588], ["F", "2a", 0, 0, 0.5299], ["F", "8c", 0.218, 0.218, 0.7504]], "relaxed_in": "r²SCAN", "before_relaxation": {"source": "a calculated one from the Open Quantum Materials Database", "space_group": "I4mm", "cell": {"a": 6.328, "c": 8.922}, "sites": [["Cs", "4b", 0, 0.5, 0], ["K", "2a", 0, 0, 0.246], ["Rh", "2a", 0, 0, 0.7556], ["O", "2a", 0, 0, 0.9637], ["F", "2a", 0, 0, 0.5243], ["F", "8c", 0.2221, 0.2221, 0.7497]]}}, "notes_on_the_results": {"notes": ["The formation energy is relative to bcc Cs, bcc K, fcc Rh, O₂ molecules and F₂ molecules.", "The magnetic order is undecided, since the lowest states are too close to rank with confidence.", "The gap depends on the order: in r²SCAN and on the same k-points, another state, with opposed spins and no net moment, has a gap that is 0.13 eV wider.", "A distortion to a lower symmetry shifts atoms by up to 0.04 Å, which is averaged out in the structure that is given.", "Whether the band gap is direct is left open, since the calculated cell, of 40 atoms, is nearly 4 copies of a smaller one, whose bands it folds together.", "Without a U, the gap in r²SCAN of a compound with moments on an open d shell can be several times too narrow.", "The bands are those of the cell of 40 atoms that gives the energy. It is made of copies or near copies of a smaller one, of 10 atoms, but a fresh run in that ended 1.2 meV per atom higher, with a gap of 0.29 eV on its own k-mesh. Such a difference can come from another state of the electrons, from a slight distortion that is lost, or from the k-mesh.", "A further start on the same structure and k-points, with the DFT code's light search for a lower state, ended at the same energy, as far as two builds can be compared. That search tries few states, and is no full test of this one's stability, so there may be a lower one, with other bands."]}, "run_times": {"relaxation_and_ground_state": ["The learned potential PET-MAD, first guess at the structure, which DFT may not use (10 atoms): 13 s on 4 vCPUs (AMD EPYC).", "r²SCAN single point, 10 runs: from 7 s (10 atoms, 5×5×5 k-mesh, light settings) to 49 s (10 atoms, 6×6×6 k-mesh, spin-polarised) on 4 vCPUs (Intel Xeon), summing to 4.2 min.", "r²SCAN single point, 8 runs (spin-polarised): from 17 s (10 atoms, 8×8×8 k-mesh) to 3.4 min (40 atoms, 64 k-points, light settings) on 16 vCPUs (Intel Xeon), summing to 11 min.", "r²SCAN relaxation, 5 runs (spin-polarised): from 11 s (10 atoms, 192 k-points, 6 steps) to 3.4 min (40 atoms, 36 k-points, 6 steps) on 16 vCPUs (Intel Xeon), summing to 7.2 min.", "r²SCAN single point with band energies, 2 runs (40 atoms, 64 k-points, spin-polarised): 4.4 min (bands at 81 k-points) and 6.8 min (bands at 136 k-points) on 16 vCPUs (Intel Xeon).", "r²SCAN single point with a light search for a lower state (40 atoms, 64 k-points, spin-polarised): 9.6 min on 16 vCPUs (Intel Xeon).", "Together these used 11 vCPU-hours."]}}